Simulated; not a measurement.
{"formula": "Na2Be4(B2O5)(BO3)2", "space_group": "P1", "property": "a calculation that gave no result", "of": "the gap in a hybrid whose exact exchange follows the crystal's screening at every distance", "method": {"name": "a range-separated dielectric-dependent hybrid, starting from the crystal as relaxed in r²SCAN", "program": "dft", "in_general": "DD-RSH-CAM (Chen et al., 2018, Phys. Rev. Materials 2, 073803) has full exact exchange at short range, and at long range a share 1/ε∞, by r²SCAN. Elements beyond Ni bring spin–orbit coupling, except beside some lanthanides. Zero-point motion is omitted. On 37 semiconductors without O or Cu, at measured cells, its mean error was 0.16 eV, and plain HSE06's 0.22. Many oxides' gaps are 0.5 to 1 eV too wide. The DFT code gives the permittivity, the screening and the levels. Our own scripts fit the range, and find the band edges, taking levels between the k-mesh's points from a like hybrid of shorter range."}, "notes": ["Its times may leave out other runs that it had begun."], "structure": {"cell": {"a": 8.833, "b": 12.73, "c": 15.227, "alpha": 90, "beta": 89.98, "gamma": 69.61}, "sites": [["Na", "1a", 0, 0, 0], ["Na", "1a", 0.0038, 0.5012, 0.6624], ["Na", "1a", 0.0246, 0.4315, 0.2057], ["Na", "1a", 0.0282, 0.9516, 0.5334], ["Na", "1a", 0.1128, 0.5442, 0.9013], ["Na", "1a", 0.1223, 0.9852, 0.7621], ["Na", "1a", 0.1273, 0.4668, 0.4373], ["Na", "1a", 0.1839, 0.9072, 0.2991], ["Na", "1a", 0.475, 0.0304, 0.7975], ["Na", "1a", 0.5234, 0.485, 0.9381], ["Na", "1a", 0.5262, 0.9624, 0.2608], ["Na", "1a", 0.5279, 0.4134, 0.4033], ["Na", "1a", 0.623, 0.0028, 0.0396], ["Na", "1a", 0.6254, 0.513, 0.7014], ["Na", "1a", 0.6471, 0.96, 0.5085], ["Na", "1a", 0.6575, 0.4373, 0.1597], ["Be", "1a", 0.0341, 0.7934, 0.8874], ["Be", "1a", 0.0352, 0.264, 0.0613], ["Be", "1a", 0.0439, 0.2723, 0.5518], ["Be", "1a", 0.0623, 0.7396, 0.3931], ["Be", "1a", 0.0979, 0.1872, 0.8896], ["Be", "1a", 0.1036, 0.6871, 0.0554], ["Be", "1a", 0.1071, 0.1499, 0.3971], ["Be", "1a", 0.1124, 0.6582, 0.5622], ["Be", "1a", 0.2892, 0.2979, 0.8066], ["Be", "1a", 0.3009, 0.7772, 0.6369], ["Be", "1a", 0.3088, 0.2537, 0.3092], ["Be", "1a", 0.3149, 0.7701, 0.1462], ["Be", "1a", 0.3312, 0.1813, 0.6459], ["Be", "1a", 0.3337, 0.7, 0.809], ["Be", "1a", 0.3338, 0.1772, 0.1374], ["Be", "1a", 0.3586, 0.6506, 0.3028], ["Be", "1a", 0.5326, 0.2803, 0.0627], ["Be", "1a", 0.5395, 0.7896, 0.8976], ["Be", "1a", 0.5453, 0.253, 0.5557], ["Be", "1a", 0.5504, 0.7547, 0.39], ["Be", "1a", 0.5905, 0.1911, 0.8955], ["Be", "1a", 0.6067, 0.6686, 0.0521], ["Be", "1a", 0.6109, 0.6771, 0.5612], ["Be", "1a", 0.6182, 0.1462, 0.388], ["Be", "1a", 0.7911, 0.2928, 0.8114], ["Be", "1a", 0.8071, 0.7627, 0.1475], ["Be", "1a", 0.8076, 0.7856, 0.6382], ["Be", "1a", 0.8154, 0.2526, 0.3065], ["Be", "1a", 0.8282, 0.6971, 0.8055], ["Be", "1a", 0.8342, 0.1656, 0.1389], ["Be", "1a", 0.8356, 0.189, 0.6475], ["Be", "1a", 0.8544, 0.6542, 0.3127], ["B", "1a", 0.0611, 0.2392, 0.7244], ["B", "1a", 0.072, 0.725, 0.7249], ["B", "1a", 0.0782, 0.1944, 0.2259], ["B", "1a", 0.0829, 0.708, 0.2247], ["B", "1a", 0.3025, 0.2464, 0.9748], ["B", "1a", 0.3053, 0.4828, 0.0923], ["B", "1a", 0.3118, 0.7465, 0.9765], ["B", "1a", 0.3158, 0.9854, 0.9392], ["B", "1a", 0.3174, 0.4588, 0.2605], ["B", "1a", 0.3219, 0.9711, 0.1088], ["B", "1a", 0.3299, 0.9783, 0.6079], ["B", "1a", 0.3308, 0.2029, 0.4747], ["B", "1a", 0.3339, 0.7057, 0.4753], ["B", "1a", 0.3405, 0.9572, 0.4389], ["B", "1a", 0.3455, 0.4883, 0.7642], ["B", "1a", 0.3493, 0.4576, 0.5933], ["B", "1a", 0.5644, 0.7467, 0.7248], ["B", "1a", 0.5659, 0.2298, 0.7267], ["B", "1a", 0.5738, 0.2062, 0.2244], ["B", "1a", 0.5897, 0.6927, 0.2235], ["B", "1a", 0.8002, -0.0072, 0.8502], ["B", "1a", 0.8081, 0.2376, 0.9759], ["B", "1a", 0.8166, 0.7393, 0.9756], ["B", "1a", 0.8166, 0.4719, 0.5176], ["B", "1a", 0.8185, 0.2191, 0.4749], ["B", "1a", 0.8197, 0.9869, 0.682], ["B", "1a", 0.8203, 0.4553, 0.3519], ["B", "1a", 0.8259, 0.7197, 0.4742], ["B", "1a", 0.8353, 0.9627, 0.1821], ["B", "1a", 0.8403, 0.4889, 0.8478], ["B", "1a", 0.8436, 0.4695, 0.0161], ["B", "1a", 0.8674, 0.9475, 0.3512], ["O", "1a", 0.0045, 0.7116, 0.1469], ["O", "1a", 0.011, 0.177, 0.303], ["O", "1a", 0.0153, 0.6901, 0.302], ["O", "1a", 0.1875, 0.0192, 0.4155], ["O", "1a", 0.2017, 0.5281, 0.5681], ["O", "1a", 0.207, 0.255, 0.7239], ["O", "1a", 0.2096, 0.5592, 0.0358], ["O", "1a", 0.213, 0.7469, 0.7237], ["O", "1a", 0.2126, 0.0584, 0.8824], ["O", "1a", 0.2166, 0.2213, 0.225], ["O", "1a", 0.2191, 0.2618, 0.8975], ["O", "1a", 0.228, 0.2389, 0.0522], ["O", "1a", 0.2293, 0.7243, 0.2273], ["O", "1a", 0.23, 0.7574, 0.898], ["O", "1a", 0.2309, 0.7557, 0.0544], ["O", "1a", 0.2435, 0.7237, 0.5511], ["O", "1a", 0.244, 0.2238, 0.5513], ["O", "1a", 0.2465, 0.4749, 0.1771], ["O", "1a", 0.248, 0.2093, 0.3972], ["O", "1a", 0.2501, 0.9089, 0.6314], ["O", "1a", 0.2616, 0.4275, 0.7994], ["O", "1a", 0.2597, 0.9751, 0.0235], ["O", "1a", 0.2617, 0.6945, 0.3977], ["O", "1a", 0.2875, 0.3836, 0.3155], ["O", "1a", 0.307, 0.8949, 0.1667], ["O", "1a", 0.3531, 0.0534, 0.6643], ["O", "1a", 0.3835, 0.5667, 0.8118], ["O", "1a", 0.3952, 0.0453, 0.1312], ["O", "1a", 0.3954, 0.9694, 0.5231], ["O", "1a", 0.405, 0.4671, 0.6783], ["O", "1a", 0.408, 0.5202, 0.2862], ["O", "1a", 0.4456, 0.8858, 0.3818], ["O", "1a", 0.446, 0.3808, 0.5376], ["O", "1a", 0.4556, 0.412, 0.0695], ["O", "1a", 0.4638, 0.2333, 0.9766], ["O", "1a", 0.4673, 0.9207, 0.9149], ["O", "1a", 0.4752, 0.7231, 0.9738], ["O", "1a", 0.4836, 0.7498, 0.8022], ["O", "1a", 0.4881, 0.2237, 0.8043], ["O", "1a", 0.4902, 0.7023, 0.4764], ["O", "1a", 0.4906, 0.2167, 0.1474], ["O", "1a", 0.4958, 0.1791, 0.4753], ["O", "1a", 0.4993, 0.21, 0.6498], ["O", "1a", 0.5, 0.7202, 0.6492], ["O", "1a", 0.5066, 0.1834, 0.2998], ["O", "1a", 0.511, 0.6908, 0.1463], ["O", "1a", 0.5145, 0.6911, 0.302], ["O", "1a", 0.6921, 0.5385, 0.0362], ["O", "1a", 0.6962, 0.0611, 0.9089], ["O", "1a", 0.7063, 0.2532, 0.7264], ["O", "1a", 0.7098, 0.763, 0.7237], ["O", "1a", 0.7215, 0.2191, 0.2247], ["O", "1a", 0.719, 0.2582, 0.9005], ["O", "1a", 0.7242, 0.0171, 0.3835], ["O", "1a", 0.7269, 0.5504, 0.5747], ["O", "1a", 0.7318, 0.2397, 0.0546], ["O", "1a", 0.7349, 0.7502, 0.5494], ["O", "1a", 0.7359, 0.2242, 0.3968], ["O", "1a", 0.7365, 0.7452, 0.8977], ["O", "1a", 0.74, 0.222, 0.5525], ["O", "1a", 0.7407, 0.734, 0.0529], ["O", "1a", 0.743, 0.6965, 0.2239], ["O", "1a", 0.7449, -0.005, 0.7641], ["O", "1a", 0.7471, 0.7245, 0.3962], ["O", "1a", 0.7488, 0.8952, 0.164], ["O", "1a", 0.7517, 0.4604, 0.4355], ["O", "1a", 0.7586, 0.423, 0.8192], ["O", "1a", 0.7984, 0.3814, 0.2931], ["O", "1a", 0.8108, 0.9083, 0.6243], ["O", "1a", 0.8478, 0.039, 0.1225], ["O", "1a", 0.8659, 0.5661, 0.7936], ["O", "1a", 0.8998, 0.0571, 0.6614], ["O", "1a", 0.9064, 0.4774, 0.9326], ["O", "1a", 0.9051, 0.523, 0.3309], ["O", "1a", 0.9106, 0.9553, 0.2635], ["O", "1a", 0.9318, 0.3926, 0.075], ["O", "1a", 0.9519, 0.9243, 0.8726], ["O", "1a", 0.9696, 0.404, 0.5377], ["O", "1a", 0.9725, 0.7395, 0.9744], ["O", "1a", 0.9726, 0.2123, 0.9746], ["O", "1a", 0.9776, 0.2083, 0.4747], ["O", "1a", 0.9795, 0.8718, 0.4022], ["O", "1a", 0.9842, 0.2376, 0.6468], ["O", "1a", 0.9893, 0.2248, 0.8015], ["O", "1a", 0.9919, 0.685, 0.4757], ["O", "1a", 0.9972, 0.724, 0.8036], ["O", "1a", 1.0019, 0.7033, 0.6499], ["O", "1a", 1.003, 0.1926, 0.1473]], "relaxed_in": "r²SCAN", "starting_structure": "a measured one from the Crystallography Open Database"}, "notes_on_the_results": {"notes": ["The run of DD-RSH-CAM didn't finish."]}, "run_times": {"this_calculation": ["r²SCAN DFPT permittivity and Born charges with their ground state (168 atoms, 8 k-points, further k-points of its own for the field's response): 2.8 min on 16 vCPUs (AMD EPYC).", "RPA@r²SCAN dielectric matrix at one q-point with its ground state (168 atoms, 1 k-point, 6,695 empty bands, 100 eV screening cutoff): 15 min on 16 vCPUs (AMD EPYC).", "DD-RSH-CAM single point (168 atoms, 4 k-points): 23 min on 32 vCPUs (AMD EPYC).", "DD-RSH-CAM's screened stand-in single point with band energies, unfinished (168 atoms, 4 k-points, bands at 1 k-point): 10 h on 32 vCPUs (AMD EPYC).", "Together these used 337 vCPU-hours."]}}